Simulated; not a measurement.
{"formula": "ZrSiO4", "space_group": "I4_1/amd", "property": "relaxed structure and ground state", "method": {"name": "LAK", "program": "VASP 6.6.1", "in_general": "The crystal is relaxed with density functional theory in VASP, a plane-wave PAW code, using LAK, a meta-GGA functional, with spin. DFT starts from a learned potential's guess (PET-MAD or PET-OMat) where that lies near the starting structure, and from the starting structure too where the guess goes far. A few collinear magnetic orders are tried wherever a moment survives, and the relaxation keeps the starting symmetry unless such an order lowers it. All this is at 0 K, for perfectly ordered crystals, without zero-point energy, spin–orbit coupling, a Hubbard U or long-range dispersion forces. VASP gives the energies, forces and stresses, and our own optimiser moves the atoms and the cell, with the stress corrected for the finite cutoff."}, "structure": {"origin_choice": 2, "cell": {"a": 6.657, "c": 6.016}, "sites": [["Zr", "4a", 0, 0.75, 0.125], ["Si", "4b", 0, 0.25, 0.375], ["O", "16h", 0, 0.0668, 0.1968]], "relaxed_in": "LAK", "starting_structure": "a measured one from the Crystallography Open Database", "before_relaxation": {"space_group": "I4_1/amd", "origin_choice": 2, "cell": {"a": 6.614, "c": 5.985}, "sites": [["Zr", "4a", 0, 0.75, 0.125], ["Si", "4b", 0, 0.25, 0.375], ["O", "16h", 0, 0.0658, 0.1954]]}}, "values": {"volume_Å3_per_atom": 11.11, "density_g_per_cm3": 4.57, "formation_energy_eV_per_atom": -3.431, "band_gap_eV": 5.17, "least_direct_gap_eV": 5.35, "magnetic_order": "none"}, "measured": ["Measured at an unlisted temperature: a = 6.604 Å and c = 5.978 Å (Kolesov et al., European Journal of Mineralogy, 2001; COD 9005518). The relaxed volume is 2.3% larger. In the measured cell, the relaxed fractional coordinates put every atom within 0.02 Å of its measured place.", "The calculation began from the structure of COD 9002555 (Finch et al., American Mineralogist 86, 681, 2001)."], "notes_on_the_results": {"notes": ["Relaxed ZrSiO₄: space group I4_1/amd, 12 atoms in the primitive cell, 11.11 Å³ per atom, 4.57 g/cm³", "Neighbours: Zr has 8 O (4 at 2.15 and 4 at 2.29 Å). Si has 4 O at 1.62 Å [SiO₄ tetrahedron, angles 97 to 116°]. O has 1 Si at 1.62 Å and 2 Zr at 2.15 and 2.29 Å. The shortest Zr–Si distance is 3.01 Å, Zr–Zr 3.65 Å and Si–Si 3.65 Å.", "Formation energy: −3.431 eV per atom, from hcp Zr (space group P6_3/mmc), Si (space group Fd-3m) and O₂ molecules.", "Magnetism: no moments survive from a start with parallel spins.", "Band gap (LAK): 5.17 eV, indirect, from Γ to a point near k = (0.42, 0.42, 0.5). The least direct gap is 5.35 eV, at Γ. Here k is in the reciprocal axes of the conventional cell."]}, "run_times": {"this_calculation": ["VASP, LAK single point, 2 runs (12 atoms): 81 s (32 k-points, spin-polarised, light settings) and 1.7 min (192 k-points) on 4 vCPUs (AMD EPYC).", "The learned potential PET-OMat, finite-difference Hessian to precondition DFT's relaxation (12 atoms): 8 s on 4 vCPUs (AMD EPYC).", "VASP, LAK relaxation (12 atoms, 32 k-points, 3 steps): 2.0 min on 4 vCPUs (AMD EPYC).", "VASP, LAK single point with band energies (12 atoms, 4×4×4 k-mesh, bands at 96 k-points): 5.3 min on 4 vCPUs (AMD EPYC).", "Together these used 42 vCPU-minutes."]}}